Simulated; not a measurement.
{"formula": "AgGa2Al9", "space_group": "P4/mmm", "property": "optical response and colour of a metal", "method": {"name": "r²SCAN", "program": "dft", "known_error": "In our tests on 21 metals, its reflectance near 633 nm missed the measured one by 4 percentage points in the median, but by 19 to 28 in copper, TiN and AuAl₂, and in an earlier test by 38 in VN."}, "notes": ["The spectrum is that of independent particles, without local fields or spin–orbit coupling. The free electrons' damping isn't calculated, but taken as 0.1 eV. The transitions between bands are smeared by 0.1 eV, and their lifetimes, which would smooth peaks and dips, are left out.", "A reflectance is a flat surface's at normal incidence, and the colour is that of its mirror reflection in daylight. They and ε are means over polarisations. The film is free-standing and has that mean ε, and the sunlight is AM1.5G. The sphere is far smaller than the wavelength, and a value for a range is a mean over photon energy.", "The lowest plasmon is taken as the first energy at which ε₁ rises through zero with an ε₂ under 2, or under 5 if that zero is sharp. The strongest peak of energy loss can lie far higher. Over 8 eV ε₁ often grazes zero, so the plasmon can be many eV wide, and another zero could have counted. Its energy hasn't been tested against measurement."], "values": {"unscreened_plasma_energy_of_free_electrons_eV": 9.62, "least_unscreened_plasma_energy_over_polarisations_eV": 8.55, "polarisation_of_plasmon_and_onset": "across c", "lowest_plasmon_eV": 15.07, "interband_onset_eV": null, "reflectance_percent": {"450 nm": 91, "550 nm": 92, "633 nm": 92, "650 nm": 92}, "permittivity_at_633_nm": {"ε1": -51, "ε2": 17}, "interband_ε2": {"0.5 eV": 238, "0.75 eV": 121, "1 eV": 69, "1.25 eV": 39, "1.5 eV": 29, "2 eV": 15, "3 eV": 5.4, "5 eV": 1.6}, "plasmonic_quality_−ε1/ε2_at_633_nm": 3.0, "colour_CIELAB": {"L*": 97, "a*": 0, "b*": 0, "C*": 0}, "sunlight_absorbed_by_an_opaque_piece_percent": 8, "daylight_through_a_10_nm_film_percent": 10, "width_of_hyperbolic_range_eV": 0.0, "absorption_of_a_small_sphere_in_water_um2_per_um3": {"400 to 700 nm": 2.6, "700 to 1350 nm": 0.58}, "mean_interband_ε2_from_800_to_2500_nm": 84}, "structure": {"cell": {"a": 4.943, "c": 8.222}, "sites": [["Ag", "1a", 0, 0, 0], ["Ga", "2g", 0, 0, 0.3344], ["Al", "1c", 0.5, 0.5, 0], ["Al", "2e", 0, 0.5, 0.5], ["Al", "2h", 0.5, 0.5, 0.3338], ["Al", "4i", 0, 0.5, 0.1688]], "relaxed_in": "r²SCAN", "starting_structure": "a calculated one from the Alexandria database"}, "ground_state": {"method": "r²SCAN", "program": "dft", "energy_above_hull_meV_per_atom": 134, "magnetic_order": "none"}, "notes_on_the_results": {"notes": ["The free electrons' plasma energy is 9.62 eV (10.1 across c and 8.6 along c). The plasmon is given for light polarised across c, where the crystal conducts best. With the transitions between bands, the lowest plasmon lies at 15.07 eV, where that polarisation's ε₁ rises through zero and ε₂, with the free electrons' part, is 0.20.", "For light polarised across c, the ε₂ of the transitions between bands is already over 1 at 0.3 eV, the lowest energy that is looked at, so no onset is given. A clear window, in which it stays under 1 just above the plasmon, is looked for only where the plasmon lies under 5 eV.", "At 633 nm, depending on the polarisation, it reflects 94% across c and 88% along c, a contrast of 5 points by the unrounded values.", "The absorption of a small sphere of it in water has no strong, clear peak between 0.5 and 5 eV, but rises to 41 μm² per μm³ by 5 eV. The sphere's plasmon needs ε₁ near −3.5 and a small ε₂."]}, "run_times": {"this_property": ["r²SCAN single point with independent-particle optics (12 atoms, 294 k-points, 147-point k-mesh for the optics, 99 bands, k·p interpolation between the k-points): 58 s on 4 vCPUs (AMD EPYC)."]}}